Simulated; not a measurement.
{"material": "amorphous Zn₇₂Sn₁₆Al₁₂ oxide", "family": "amorphous oxide semiconductors", "design": {"base": "Zn", "second": "Sn", "second_percent": 16, "third": "Al", "third_percent": 12, "fourth": null, "fourth_percent": 0}, "nominal_atomic_percent": {"Al": 5.41, "O": 54.95, "Sn": 7.21, "Zn": 32.43}, "method": "One cell of this glass, which learned potentials quenched from the melt and DFT then relaxed. One cell's values scatter about the glass's. Springs kept the hot anions from pairing. So fast a quench leaves more disorder than a real glass has, and the composition may really crystallise or unmix. VASP then calculated the cells in r²SCAN+rVV10 at one k-point, without spin. A cell counts as relaxed if no force is over 0.15 eV/Å. A learned potential proposes how the ions follow a strain or a field, and directions in which it slides are pinned. That can leave one cell's modulus a fifth too high. The moduli are Voigt's averages, an upper bound. Neighbours are counted within 1.32 times the cation's usual distance to its three nearest anions, and their means are over the cations. The mean bond length averages each kind of bond's median. The formation energy is from the elements' crystals and molecules, whose runs had their own cutoff and k-meshes, with no correction. The electrons' responses are plain r²SCAN's. ε∞ is from our DFT code, by perturbation theory on a 3×3×3 mesh, with the cells as VASP had relaxed them. The ions' part of κ is VASP's, with Born charges from a finite field at one k-point. The spectrum is VASP's, of independent electrons on a 3×3×3 mesh, with the empty bands raised by HSE06's shift. Tauc's line is fitted where α is 30,000 to 200,000 per cm, and no gap is given where it ends well below the cells' lowest transitions. The index is at 633 nm, from our DFT code's ε∞, with that spectrum's dispersion.", "check_against_measurements": {"summary": "Against measurements on dense films and bulk glasses of oxides and oxynitrides, this method's mean error, and its root-mean-square error in a change, were: density 1% low and 5% (45 cases); Young's modulus 18% low and 21% (29 cases); index 1% high and 3% (34 cases); dielectric constant κ 3% low and 37% (76 cases); Tauc gap 13% low and 23% (31 cases, and 1 with no value). Over amorphous materials of all sorts, they were 1% high and 2% for 50 bond lengths, and 1% high and 13% for 53 coordination numbers. No formation energy or thermal conductivity was compared. Those cases had ε∞ from VASP's finite field at one k-point, so the index and κ with our DFT code's ε∞ haven't been compared with measurements.", "properties": {"density": {"bar": "met", "least_change_taken_as_resolved": "12%"}, "Young's modulus": {"bar": "missed, with an error in a change of 21% (23% among films), against a bar of 11% and 64% for predicting no change", "least_change_taken_as_resolved": "26%"}, "refractive index": {"bar": "missed, with an error in a change of 4.1% among films, against a bar of 3.5% and 19% for predicting no change", "least_change_taken_as_resolved": "7%"}, "dielectric constant κ": {"bar": "missed, with an error in a change of 37% (45% among films), against a bar of 15% and 90% for predicting no change", "least_change_taken_as_resolved": "57%"}, "mean bond length": {"bar": "missed, with an error in a change of 2.7% among films, against a bar of 2% and 22% for predicting no change", "least_change_taken_as_resolved": "4%"}, "mean coordination number": {"bar": "missed, with an error in a change of 13% (15% among films), against a bar of 10% and 69% for predicting no change", "least_change_taken_as_resolved": "17%"}}}, "atoms_in_the_cell": {"Al": 6, "O": 56, "Sn": 7, "Zn": 33}, "density_g_per_cm3": 5.439, "youngs_modulus_gpa": 107.899, "mean_coordination": 4.391, "mean_bond_length_angstrom": 1.971, "formation_energy_ev_per_atom": -1.85, "static_dielectric_constant": 11.828, "refractive_index": 2.021, "bulk_modulus_gpa": 94.033, "shear_modulus_gpa": 41.222, "electronic_dielectric_constant": 3.904, "hse06_gap_between_levels_at_gamma_ev": 2.896, "failures": [], "structure_from_the_learned_potential": {"cubic_cell_side_angstrom": 10.76, "positions_angstrom": {"Al": [[8.386, 7.167, 7.066], [5.603, 7.566, 10.569], [4.925, 5.698, 4.041], [4.618, 9.604, 1.874], [6.874, 1.059, 6.019], [1.226, 3.041, 7.244]], "O": [[0.597, 5.115, 3.487], [3.854, 9.742, 3.459], [2.358, 2.247, 10.578], [9.278, 7.235, 8.644], [10.709, 2.473, 3.343], [8.681, 0.799, 5.932], [1.399, 9.817, 10.098], [1.372, 10.612, 2.18], [8.608, 2.574, 8.835], [0.954, 9.102, 7.432], [8.713, 0.221, 2.686], [6.214, 10.233, 2.173], [10.624, 10.431, 4.577], [7.06, 8.582, 10.47], [5.378, 2.927, 8.953], [0.746, 4.134, 8.565], [8.801, 4.704, 3.965], [7.0, 3.006, 6.197], [6.859, 7.854, 7.592], [9.126, 8.282, 5.922], [3.112, 6.563, 7.251], [6.396, 5.29, 3.113], [0.549, 6.189, 6.348], [1.545, 3.775, 5.573], [10.286, 1.298, 0.269], [6.261, 2.129, 3.584], [1.521, 8.206, 4.446], [4.706, 7.936, 1.269], [9.801, 8.842, 0.308], [6.207, 5.898, 10.653], [6.635, 0.397, 7.784], [1.49, 7.254, 1.542], [4.466, 4.373, 5.176], [2.386, 0.667, 5.385], [6.742, 10.258, 5.042], [3.093, 3.199, 7.555], [8.055, 3.172, 1.408], [3.111, 2.298, 2.934], [8.29, 8.301, 3.238], [5.383, 7.069, 5.062], [3.875, 10.562, 0.643], [8.805, 6.126, 1.279], [0.744, 1.407, 7.894], [9.207, 10.155, 8.723], [3.264, 5.294, 10.407], [5.514, 5.303, 7.717], [10.755, 4.262, 0.588], [10.115, 3.099, 6.357], [5.038, 1.516, 6.022], [4.409, 7.925, 9.279], [3.491, 5.836, 3.076], [3.368, 0.283, 8.482], [7.302, 0.795, 0.087], [4.361, 9.064, 6.507], [8.707, 5.498, 6.625], [0.875, 6.976, 9.635]], "Sn": [[1.898, 10.086, 4.056], [8.668, 9.782, 4.592], [7.138, 1.316, 2.019], [10.715, 8.758, 9.1], [5.052, 3.471, 6.889], [4.984, 7.248, 7.095], [10.355, 4.822, 5.278]], "Zn": [[2.838, 1.219, 1.411], [5.026, 4.809, 9.579], [8.495, 7.215, 10.49], [1.768, 6.657, 3.435], [0.066, 6.202, 0.792], [1.936, 10.723, 7.123], [6.859, 1.736, 9.25], [0.024, 5.837, 8.226], [10.494, 0.945, 2.199], [4.76, 10.721, 7.248], [9.875, 3.997, 2.365], [7.094, 3.743, 4.256], [2.675, 5.157, 6.157], [9.012, 10.664, 10.639], [3.387, 9.625, 9.792], [7.125, 4.891, 1.257], [8.126, 6.438, 3.239], [4.221, 1.768, 4.317], [3.61, 2.083, 9.139], [0.938, 9.037, 1.12], [8.424, 3.754, 7.344], [7.315, 9.491, 8.562], [1.75, 3.406, 3.604], [2.715, 6.704, 9.112], [7.712, 9.121, 1.618], [5.205, 9.067, 4.739], [9.428, 3.013, 10.551], [1.672, 4.053, 10.308], [10.256, 1.597, 5.005], [0.351, 8.091, 5.938], [1.039, 1.006, 9.836], [9.538, 1.086, 7.731], [3.358, 6.434, 1.263]]}}, "structure_relaxed_by_dft": {"cubic_cell_side_angstrom": 10.73, "positions_angstrom": {"Al": [[8.327, 7.127, 7.042], [5.589, 7.57, 10.555], [4.882, 5.663, 4.039], [4.619, 9.61, 1.885], [6.827, 1.189, 5.64], [1.202, 3.001, 7.211]], "O": [[0.599, 5.114, 3.453], [3.818, 9.741, 3.455], [2.349, 2.238, 10.556], [9.235, 7.197, 8.608], [10.718, 2.464, 3.317], [8.635, 0.822, 5.801], [1.409, 9.784, 10.049], [1.389, 10.589, 2.165], [8.591, 2.577, 8.814], [0.962, 9.034, 7.416], [8.757, 0.132, 2.611], [6.211, 10.234, 2.201], [10.603, 10.319, 4.575], [7.037, 8.583, 10.436], [5.353, 2.941, 8.943], [0.717, 4.086, 8.545], [8.806, 4.722, 3.938], [6.955, 3.067, 6.211], [6.81, 7.829, 7.57], [9.089, 8.239, 5.913], [3.066, 6.551, 7.264], [6.362, 5.245, 3.132], [0.562, 6.13, 6.339], [1.54, 3.724, 5.529], [10.267, 1.308, 0.235], [6.712, 1.978, 3.862], [1.622, 8.129, 4.531], [4.706, 7.933, 1.3], [9.756, 8.832, 0.297], [6.185, 5.9, 10.64], [6.677, 0.435, 7.744], [1.492, 7.263, 1.552], [4.396, 4.386, 5.199], [2.278, 0.654, 5.355], [6.701, 10.168, 5.034], [3.064, 3.172, 7.525], [8.025, 3.156, 1.432], [3.169, 2.347, 2.935], [8.266, 8.262, 3.224], [5.32, 7.048, 5.047], [3.889, 10.56, 0.641], [8.768, 6.112, 1.26], [0.725, 1.363, 7.836], [9.195, 10.124, 8.661], [3.242, 5.28, 10.396], [5.484, 5.32, 7.706], [10.726, 4.26, 0.596], [10.083, 3.066, 6.334], [5.002, 1.536, 5.983], [4.384, 7.906, 9.275], [3.461, 5.759, 3.047], [3.41, 0.28, 8.431], [7.274, 0.819, 0.11], [4.291, 9.066, 6.502], [8.677, 5.476, 6.577], [0.839, 6.939, 9.638]], "Sn": [[1.855, 9.994, 4.026], [8.629, 9.729, 4.584], [7.198, 1.298, 2.062], [10.674, 8.726, 9.074], [5.033, 3.481, 6.889], [4.925, 7.246, 7.082], [10.344, 4.776, 5.25]], "Zn": [[2.856, 1.243, 1.427], [4.995, 4.811, 9.562], [8.431, 7.181, 10.433], [1.769, 6.642, 3.426], [0.052, 6.204, 0.81], [1.976, 10.637, 7.133], [6.835, 1.73, 9.215], [0.0, 5.796, 8.216], [10.495, 0.959, 2.142], [4.877, 10.685, 7.238], [9.825, 3.962, 2.349], [7.122, 3.808, 4.322], [2.635, 5.144, 6.158], [8.971, 10.668, 10.557], [3.403, 9.617, 9.762], [7.091, 4.871, 1.266], [8.107, 6.42, 3.229], [3.786, 1.694, 4.558], [3.6, 2.068, 9.117], [0.924, 9.033, 1.096], [8.399, 3.759, 7.344], [7.292, 9.487, 8.489], [1.789, 3.5, 3.505], [2.681, 6.707, 9.119], [7.737, 9.12, 1.598], [5.155, 9.035, 4.729], [9.44, 3.036, 10.481], [1.667, 4.042, 10.283], [10.273, 1.559, 4.96], [0.335, 8.031, 5.93], [1.043, 1.001, 9.771], [9.446, 1.084, 7.634], [3.353, 6.435, 1.258]]}}, "run_times": ["r²SCAN response to a field in our DFT code, 4 runs (98 to 102 atoms): 26 to 33 s each on one H100."]}